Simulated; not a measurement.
{"formula": "AgCrF4", "space_group": "P2_1/c", "property": "magnetic ordering temperature, exchange couplings and magnons", "method": {"name": "r²SCAN+U (U = 1 eV on Cr) fit to collinear orders' energies, with a classical Monte Carlo", "program": "The DFT code and UppASD 6.0.2", "known_error": "On oxides and fluorides with a U it was mostly too low, and came within a quarter of the measured ordering temperature for 7 of 9 in our first test but only 1 of 11 in a second, where it gave 0.1 to 2 times the measured one, and it was far too high for a ferromagnetic iodide."}, "notes": ["These values belong to the calculated collinear order, which may well not be the real one, and another order would have others.", "The couplings are from the energies of collinear orders, with the relaxed crystal held. 18 runs were made, in cells of up to 24 atoms. The k-meshes have 30 to 60 points.", "The model leaves out anisotropy, which can hold a collinear order against a small gain.", "The Curie–Weiss temperature is much rougher than an ordering temperature, and can have the wrong sign where couplings compete.", "A coupling's neighbours are the number of such pairs that an atom of its first site has, on average.", "With the same couplings, quantum spins S would have mean-field and Curie–Weiss temperatures (S + 1)/S times as large as these classical ones.", "With a U the couplings and magnons may still be too strong. Classical spins order too low, which can hide that in the temperature.", "The remaining notes are on the crystal's structure and ground state.", "In our tests on five chlorides and bromides, the gap in r²SCAN with a U was up to 1.5 eV too narrow. We have tested no fluoride, whose gap may be several eV too narrow.", "r²SCAN+U can choose the wrong magnetic order, or give one to a crystal that really has none."], "caution": "Some of these results are doubtful; see the notes after them.", "values": {"curie_temperature_K": null, "mean_field_temperature_K": null, "curie_weiss_temperature_K": 1.2, "model_keeps_the_order": false, "magnon_bandwidth_meV": null, "mean_spins_with_what_they_induce_μB": {"Cr": 3.0}, "chief_couplings": [{"pair": "Cr–Cr", "distance_Å": 3.61, "neighbours": 4, "J_meV": -0.06}, {"pair": "Cr–Cr", "distance_Å": 4.96, "neighbours": 2, "J_meV": 0.03}, {"pair": "Cr–Cr", "distance_Å": 5.25, "neighbours": 2, "J_meV": 0.04}, {"pair": "Cr–Cr", "distance_Å": 5.97, "neighbours": 2, "J_meV": 0.03}, {"pair": "Cr–Cr", "distance_Å": 6.69, "neighbours": 4, "J_meV": 0.04}, {"pair": "Cr–Cr", "distance_Å": 7.22, "neighbours": 2, "J_meV": 0.11}]}, "structure": {"cell": {"a": 5.975, "b": 4.957, "c": 5.253, "beta": 97.3}, "sites": [["Ag", "2a", 0, 0, 0], ["Cr", "2d", 0.5, 0, 0.5], ["F", "4e", 0.2014, 0.1201, 0.4154], ["F", "4e", 0.4104, 0.8167, 0.7958]], "relaxed_in": "r²SCAN+U (U = 1 eV on Cr)", "starting_structure": "a calculated one, made by putting other elements into a structure from the Materials Project or the Crystallography Open Database and relaxing it with the learned potential PET-OMat"}, "ground_state": {"method": "r²SCAN+U", "program": "dft", "energy_above_hull_meV_per_atom": 13, "magnetic_order": "ferromagnetic", "kind_of_order_is_decided_in_this_method": false}, "notes_on_the_results": {"notes": ["They are fitted to E = −Σ J e·e over pairs of unit vectors, so a positive J favours parallel spins. There are 7 couplings, out to 7.4 Å, which take in those of longer bonds. Of the couplings, 1 is too small to tell from none, and taken as none. The fit has no separate term for 2 bonds within that reach. The fit misses the energies by 0.02 meV per spin, where those energies span 0.50 meV per spin. One of the orders lies 0.20 meV per spin below the calculated order.", "All of one atom's couplings add up to: Cr +0.30 meV.", "Cooled in UppASD, the model ends in another collinear order, 0.20 meV per spin below this order. That gain is 57.2% of the cooled state's energy. In that state the Cr–Cr pairs at 3.61 Å that are parallel in this order have a mean cosine of −1.00, and the Cr–Cr pairs at 5.97 Å that are parallel in this order have a mean cosine of −1.00.", "In a classical Monte Carlo (UppASD) the cooled state orders at 2.2 K, against 2.7 K in mean field. Since that state isn't the collinear order that was calculated, neither of its temperatures is given as a value.", "The remaining notes are on the crystal's structure and ground state.", "The crystal's relaxation moved far from the starting structure.", "The magnetic order is undecided, since the lowest states are too close to rank with confidence.", "The gap depends on the order: in r²SCAN+U and on the same k-points, another state, with opposed spins and no net moment, has a gap that is 0.44 eV wider."]}, "run_times": {"this_property": ["r²SCAN+U single point, 11 runs (spin-polarised): from 16 s (12 atoms, 60 k-points) to 38 s (24 atoms, 32 k-points) on 4 vCPUs (AMD EPYC), summing to 4.6 min.", "r²SCAN+U single point, 7 runs (24 atoms, spin-polarised): from 8 s to 17 s (both of those: 36 k-points) on 16 vCPUs (AMD EPYC), summing to 94 s.", "UppASD, classical Heisenberg Monte Carlo temperature scan with the model's ground state (2 spins and 16 couplings per cell, supercells of some thousands of spins): 32 s on 16 vCPUs (AMD EPYC).", "Together these used 52 vCPU-minutes."]}}